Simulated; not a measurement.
{"formula": "AgAuZn", "space_group": "P-6m2", "property": "optical response and colour of a metal", "method": {"name": "r²SCAN", "program": "dft", "known_error": "In our tests on 21 metals, its reflectance near 633 nm missed the measured one by 4 percentage points in the median, but by 19 to 28 in copper, TiN and AuAl₂, and in an earlier test by 38 in VN."}, "notes": ["The spectrum is that of independent particles, without local fields or spin–orbit coupling. The free electrons' damping isn't calculated, but taken as 0.1 eV. The transitions between bands are smeared by 0.1 eV, and their lifetimes, which would smooth peaks and dips, are left out.", "A reflectance is a flat surface's at normal incidence, and the colour is that of its mirror reflection in daylight. They and ε are means over polarisations. The film is free-standing and has that mean ε, and the sunlight is AM1.5G. The sphere is far smaller than the wavelength, and a value for a range is a mean over photon energy. The dip is the lowest clear local minimum from 390 to 750 nm, and its place is only rough.", "r²SCAN puts the filled d bands of Ag and Au too high, so any transitions from them begin too low, in a true metal by some tenths of an eV.", "The lowest plasmon is taken as the first energy at which ε₁ rises through zero with an ε₂ under 2, or under 5 if that zero is sharp."], "caution": "The crystal's structure or ground state is in some doubt; see the notes after the results.", "structure": {"cell": {"a": 4.453, "c": 2.888}, "sites": [["Ag", "1a", 0, 0, 0], ["Au", "1d", "1/3", "2/3", 0.5], ["Zn", "1f", "2/3", "1/3", 0.5]], "relaxed_in": "r²SCAN", "starting_structure": "a calculated one from the Alexandria database"}, "values": {"unscreened_plasma_energy_of_free_electrons_eV": 8.59, "least_unscreened_plasma_energy_over_polarisations_eV": 7.98, "polarisation_of_plasmon_and_onset": "across c", "lowest_plasmon_eV": null, "interband_onset_eV": 0.39, "reflectance_percent": {"450 nm": 74, "550 nm": 81, "633 nm": 81, "650 nm": 80}, "permittivity_at_633_nm": {"ε1": -21, "ε2": 15}, "dip_in_reflectance": {"wavelength_nm": 700, "reflectance_percent": 78}, "interband_ε2": {"0.5 eV": 7.2, "0.75 eV": 42, "1 eV": 19, "1.25 eV": 9.0, "1.5 eV": 11, "2 eV": 12, "3 eV": 3.6, "5 eV": 4.0}, "plasmonic_quality_−ε1/ε2_at_633_nm": 1.4, "colour_CIELAB": {"L*": 92, "a*": -2, "b*": 6, "C*": 6}, "sunlight_absorbed_by_an_opaque_piece_percent": 19, "daylight_through_a_10_nm_film_percent": 32, "width_of_hyperbolic_range_eV": 0.0, "absorption_of_a_small_sphere_in_water_um2_per_um3": {"400 to 700 nm": 25, "700 to 1350 nm": 2.5}, "mean_interband_ε2_from_800_to_2500_nm": 20}, "ground_state": {"method": "r²SCAN", "program": "dft", "energy_above_hull_meV_per_atom": 48, "magnetic_order": "none"}, "notes_on_the_results": {"notes": ["The free electrons' plasma energy is 8.59 eV (8.9 across c and 8.0 along c). The plasmon is given for light polarised across c, where the crystal conducts best. That polarisation's ε₁ first rises through zero at 6.82 eV, but with an ε₂ of 2.7 that is too damped to count as a plasmon. With such a loss a zero counts only if its width is under a fifth of its energy, and this one's width is 4.10 eV. That polarisation has no plasmon up to 23 eV.", "Up to 8 eV, the mean ε₂ of the transitions between bands has local peaks of 45 at 0.7 eV, 17 at 1.8 eV and 7.0 at 3.7 eV. For light polarised across c, the ε₂ of the transitions between bands first reaches 1 at 0.39 eV.", "At 633 nm, depending on the polarisation, it reflects 84% across c and 77% along c, a contrast of 7 points.", "Between 0.5 and 5 eV, a small sphere of it in water absorbs with its most prominent peak at 3.04 eV, where its cross-section for each volume is 78 μm² per μm³ and ε is −3.6 + 3.9i for the polarisation that absorbs most. By 5 eV that cross-section has risen further, to 110. The sphere's plasmon needs ε₁ near −3.5 and a small ε₂.", "From 6.83 eV to 7.93 eV, ε₁ is negative for one polarisation and positive for another. But to count as hyperbolic it has to be larger in size than ε₂ in both, and no such range is 0.05 eV wide. Within that stretch it comes nearest at 7.11 eV, where ε is 0.36 + 2.7i across c and −0.40 + 3.1i along c.", "The remaining notes are on the crystal's structure and ground state.", "The crystal's relaxation began in space group P3m1 with 3 atoms in the primitive cell, and ended within 0.03 Å of the higher symmetry of space group P-6m2.", "The crystal lies 48 meV per atom above another structure of this formula, one built by analogy with a form of CeAuZn, in space group P6_3/mmc."]}, "run_times": {"this_property": ["r²SCAN single point with independent-particle optics (3 atoms, 1,500 k-points, 42 bands, k·p interpolation between the k-points): 50 s on 4 vCPUs (Intel Xeon)."]}}